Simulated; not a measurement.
{"formula": "Ca5P3H", "space_group": "P6_3/mcm", "property": "orbital make-up of the electronic states", "method": {"name": "r²SCAN, with Löwdin's projections of the states", "program": "our DFT code", "known_error": "In our tests on 61 crystals, our DFT code and VASP agreed within 0.05 eV on a centre and 1 point on a share nine times in ten, but another choice of orbitals often changes a share by 10 to 60% of itself, and typically moves a centre by 0.1 eV, or by 0.3 for an early metal's d and 0.7 for a metal's p."}, "notes": ["Our DFT code projects the states on free atoms' orbitals, made orthogonal by Löwdin's method, and our own script averages over energy, so counts and shares are approximate.", "A shell's centre is the mean energy of the middle 80% of its filled states, over all its element's atoms, and its marks are the means around their 10% and 90% points. Its count includes its share of the bonds, so a formally empty shell has one too.", "Energies are from the valence-band top, and states are counted down to −12 eV, or −17 for P 3p. A shell may have gaps between its marks, so its centre is a mean and needn't be a level. Weight in a distant band can pull a mark far out, and the centre too.", "The shares of the highest filled and the lowest empty state are means over any states that are degenerate with them. Those within 0.3 eV can differ, since a flatter band nearby can outweigh that state.", "The rest of the states lies in shells that aren't named, such as most elements' outer s, or in no orbital, as between the atoms. Most metals' empty p shells aren't projected on, so their neighbours' counts and shares take in part of that weight.", "The empty d shell of Ca is projected on for the shares, and not for the counts.", "The d shell of Ca is wide enough to take in part of the neighbours' states, so its weight in the filled states can be too high."], "values": {"filled_shells": {"P 3p": {"electrons_per_atom": 4.9, "centre_eV": -2.29, "lower_mark_eV": -3.5, "upper_mark_eV": -1.3}, "H 1s": {"electrons_per_atom": 1.6, "centre_eV": -4.32, "lower_mark_eV": -5.1, "upper_mark_eV": -2.5}}, "shares_within_0.3_eV_of_the_valence_band_top_percent": {"P 3p": 84, "Ca 3d": 13, "the rest": 3}, "shares_within_0.3_eV_of_the_conduction_band_bottom_percent": {"Ca 3d": 82, "P 3p": 4, "the rest": 13}, "shares_of_the_highest_filled_state_percent": {"P 3p": 93, "Ca 3d": 5, "the rest": 2}, "shares_of_the_lowest_empty_state_percent": {"Ca 3d": 82, "P 3p": 3, "the rest": 14}}, "structure": {"cell": {"a": 8.245, "c": 6.555}, "sites": [["Ca", "4d", "1/3", "2/3", 0], ["Ca", "6g", 0.2492, 0, 0.25], ["P", "6g", 0.6094, 0, 0.25], ["H", "2b", 0, 0, 0]], "relaxed_in": "r²SCAN", "starting_structure": "a calculated one from the Materials Project"}, "ground_state": {"method": "r²SCAN", "program": "our DFT code", "energy_above_hull_meV_per_atom": 0, "magnetic_order": "none"}, "notes_on_the_results": {"notes": ["The remaining notes are on the crystal's structure and ground state.", "At its size, the gap in r²SCAN is typically 20 to 40% too narrow, by our tests, and can be under half the real one."]}, "run_times": {"this_property": ["Our DFT code, r²SCAN single point with density of states, 2 runs (18 atoms, 80 k-points, 576-point k-mesh for the density of states): 14 to 16 s each on 16 vCPUs (AMD EPYC).", "Of these, the runs added for the analysis of the shells (methods run: r²SCAN) used 4.3 vCPU-minutes.", "Of these, the runs added for the analysis of the band edges (methods run: r²SCAN) used 3.7 vCPU-minutes.", "A calculation may also rest on runs that weren't added for it."]}}